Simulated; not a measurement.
{"formula": "SrFeF5", "space_group": "Immm", "property": "relaxed structure and formation energy", "method": {"name": "r²SCAN+U (U = 2.5 eV on Fe)", "program": "dft", "known_error": "On oxides and halides with a U in our tests, it missed measured formation enthalpies by 0.03 eV per atom and volumes by 1% on average. Its competing phases and elements may have used any of our builds. Put on one zero, their energies agreed within 0.13 meV per atom in nine of ten, but about one magnetic run in fifty ended in another state."}, "notes": ["The hull is built from a list of measured and predicted phases of these elements, in the same method. Most of those were relaxed by a learned potential and then loosely by DFT, which in a few left the potential's cell as it was.", "The energies of the metals with a U, and of O₂, F₂ and Cl₂, each have a shift that is fitted to measured formation enthalpies.", "In our tests on fluorides of Cr and Co, the method favoured the metal's higher valence by about 0.2 eV per metal atom, which bears on the energy above the hull.", "A label such as F1 counts that element's sites, in the structure's order.", "The formation energy is relative to fcc Sr (ferromagnetic in r²SCAN, unlike the real metal; the moments lower that metal by about 8 meV per Sr atom), Fe's fitted energy and F₂'s fitted energy.", "Its gap is called direct or indirect in the zone of the magnetic cell, which is twice as large as the crystal's primitive cell and folds its bands.", "In our tests on five chlorides and bromides, the gap in r²SCAN with a U was up to 1.5 eV too narrow. We have tested no fluoride, whose gap may be several eV too narrow.", "r²SCAN+U can choose the wrong magnetic order, or give one to a crystal that really has none."], "values": {"formation_energy_eV_per_atom": -3.304, "energy_above_hull_meV_per_atom": 45, "band_gap_eV": 3.68, "gap_is_direct": true, "least_direct_gap_eV": 3.68, "density_g_per_cm3": 3.45, "volume_Å3_per_atom": 16.37, "magnetic_order": "antiferromagnetic", "kind_of_order_is_decided_in_this_method": true, "net_moment_μB_per_formula_unit": 0.0, "dimensions_of_bonding": 3, "is_polar": false, "nearest_neighbours_Å": {"Fe–F": 1.89, "Sr–F": 2.37}, "neighbours": {"Sr": "6 F (2 at 2.37 and 4 at 2.45 Å) [SrF₆ octahedron, angles 72 to 108°]", "Fe": "6 F (2 at 1.89, 2 at 1.95 and 2 at 1.99 Å) [FeF₆ octahedron]", "F1": "2 Fe at 1.99 Å (180° apart)", "F2": "1 Fe at 1.95 Å and 2 Sr at 2.45 Å", "F3": "1 Fe at 1.89 Å and 1 Sr at 2.37 Å"}, "shortest_distances_of_other_pairs_Å": {"Sr–Fe": 3.93, "Sr–Sr": 3.98, "Fe–Fe": 3.98}, "lowest_mixture_of_other_formulas": [{"formula": "Sr2FeF7", "space_group": "P2_1/c", "share_of_atoms": 0.714, "formation_energy_eV_per_atom": -3.611, "structure_is_by_analogy": true}, {"formula": "FeF3", "space_group": "R-3c", "share_of_atoms": 0.286, "formation_energy_eV_per_atom": -2.638, "structure_is_from": "the Materials Project"}], "energy_above_that_mixture_meV_per_atom": 29}, "measured": ["Measured on SrFeF5 (P21/c): volume 13.46 Å³/atom (diffraction)."], "structure": {"cell": {"a": 3.977, "b": 6.771, "c": 8.512}, "sites": [["Sr", "2a", 0, 0, 0], ["Fe", "2c", 0.5, 0.5, 0], ["F", "2d", 0.5, 0, 0.5], ["F", "4h", 0, 0.2882, 0.5], ["F", "4i", 0, 0, 0.2782]], "relaxed_in": "r²SCAN+U (U = 2.5 eV on Fe)", "before_relaxation": {"source": "a calculated one from the Open Quantum Materials Database", "space_group": "C2/m", "cell": {"a": 9.725, "b": 3.959, "c": 6.044, "beta": 126.13}, "sites": [["Sr", "2a", 0, 0, 0], ["Fe", "2d", 0, 0.5, 0.5], ["F", "2c", 0, 0, 0.5], ["F", "4i", 0.2877, 0, 0.163], ["F", "4i", 0.3987, 0, 0.7012]]}}, "notes_on_the_results": {"notes": ["DFT reaches this structure both by itself and after a learned potential has taken the relaxation's first steps. No distortion of lower symmetry was looked for, except any that an order of spins or orbitals brings, so the crystal may be unstable against one.", "The crystal's relaxation began in space group C2/m with 7 atoms in the primitive cell, and ended within 0.03 Å of the higher symmetry of space group Immm.", "Through its 6 F, Sr shares edges with 2 Sr, and corners with 6 Fe. Through its 6 F, Fe shares corners with 6 Sr and 2 Fe (Fe–F–Fe 180°).", "The crystal lies 45 meV per atom above another structure of this formula, a measured one (COD 1525539) in space group P2_1/c. That structure has a formation energy of −3.349 eV per atom and 13.4 Å³ per atom, and is listed with 56 atoms in its primitive cell. On its own mesh of k-points, that structure's gap is 4.0 eV in r²SCAN+U (a full calculation may find another magnetic order, and a gap that differs by about 1 eV).", "Occupations of the d shells' natural orbitals, out of 1 for each spin, with U = 2.5 eV on Fe: Fe, majority 0.99 × 5 and minority 0.22, 0.18, 0.09 × 2, 0.06."]}, "run_times": {"relaxation_and_ground_state": ["The learned potential PET-OMat, first guess at the structure, which DFT may not use (7 atoms): 9 s on 4 vCPUs (Intel Xeon).", "r²SCAN+U single point, 10 runs (spin-polarised): from 5 s (7 atoms, 96 k-points, light settings) to 17 s (7 atoms, 360 k-points, light settings) on 4 vCPUs (AMD EPYC), summing to 93 s.", "r²SCAN+U single point, 5 runs (14 atoms, spin-polarised, light settings): from 7 s (64 k-points) to 10 s (54 k-points) on 16 vCPUs (AMD EPYC), summing to 39 s.", "r²SCAN+U relaxation, 4 runs (spin-polarised): from 11 s (7 atoms, 360 k-points, 2 steps) to 21 s (14 atoms, 225 k-points, 2 steps) on 16 vCPUs (AMD EPYC), summing to 64 s.", "r²SCAN+U relaxation, 2 runs (7 atoms, spin-polarised): 9 s (45 k-points, 2 steps) and 12 s (72 k-points, 10 steps) on 4 vCPUs (AMD EPYC).", "r²SCAN+U single point (7 atoms, 96 k-points, light settings): 10 s on 4 vCPUs (AMD EPYC).", "r²SCAN+U single point with band energies, 3 runs (14 atoms, 225 k-points, spin-polarised): from 20 s (bands at 45 k-points) to 29 s (bands at 120 k-points) on 16 vCPUs (AMD EPYC), summing to 73 s.", "Together these used 56 vCPU-minutes."]}}